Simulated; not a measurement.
{"title": "Selective deposition: binding and first reactions of OctSH [1-octanethiol] on bare Cu(111)", "notation": "A star marks what is bound to the surface.", "series": [{"series": "Selective deposition: OctSH [1-octanethiol] on each surface", "what_changes": "the surface"}, {"series": "Selective deposition: each inhibitor on bare Cu(111)", "what_changes": "the inhibitor"}], "method": {"slab": "The slab was cut from the bulk crystal, with 4 atomic layers. The lowest 2 are held at the bulk's places. Its pattern was then repeated in a wider cell. For this record DFT relaxed all but the 54 held atoms of the slab's 108 (Cu₁₀₈), in a periodic cell of 13.08 by 13.08 Å at 120° (1.48 nm²) that is 30 Å high.", "dft": "Plane-wave PAW DFT, with a cutoff of 510 eV (around which the plane waves fade out), a 3×3 mesh of k-points shifted from Γ by 0.5 and 0.5 of a step, Gaussian smearing of 0.2 eV and a dipole correction. Each gas is one molecule in a box, at the same cutoff. Structures were converged on r²SCAN+rVV10's own forces, to 0.03 eV/Å unless a doubt says otherwise, by our optimiser, in which a learned potential only chooses the next point. Each energy is then a single point with a search for lower electronic states, magnetic ones included. The values in optB88-vdW, rev-vdW-DF2 and RPBE are such single points on r²SCAN+rVV10's structures, and not those methods' own minima or saddles. RPBE has no dispersion term, so can put a state that dispersion binds, as it does a large adsorbed molecule, far too high.", "search_for_poses": "Poses of the whole molecule were proposed by the learned potential PET-MAD-S 1.6.0 and another learned potential, from 240 starts and by brief heating. DFT relaxed 6 of the lowest. The bound state is the lowest that stayed whole, of those and of the reactions' own starts, and a lower one may exist.", "search_for_reactions": "The sorts of reaction were chosen by rule, from the molecule's groups and the face's sites. Each was searched with the potential PET-MAD (PET-MAD-S 1.6, learned from r²SCAN without spin), with D3(BJ) added, from many docked starts at a few sites of each kind and from the lowest poses, by climbing from half-made bonds and by driving them. DFT followed the likeliest paths of the likeliest sorts, going by their tops and by how firmly their products are held. A product is its own path's, and a lower one may lie at another site. A saddle has a negative curvature in DFT, and was followed down on both sides. No barrier was searched for between the gas, the bound state and a path's own start. A lower path, or another reaction altogether, may exist.", "warnings": "The optimiser's points go through the program's interface for dynamics, which can warn of a trajectory's energy whenever the search jumps to an unrelated structure. A real change of electronic state at a given structure shows against its single point, and is then listed as a doubt.", "states": "All of these are r²SCAN+rVV10's, unless a key names another method. An atom's number is its place in the cell, and a bonded neighbour is any atom within about 1.3 times the sum of the covalent radii, which at a saddle can be a mere contact. Energies count from the surface before the step, with any arriving gas far away. An imaginary wavenumber is from DFT's curvature along a direction that the optimiser's model gave, so its size is a lower limit. Atoms' moments are Hirshfeld's. Where a molecule has no bound empty level, its LUMO is a state of its box. A d band's centre is taken from 10 eV below the Fermi level to 5 eV above. The dipole is the whole cell's, and is positive where its positive end is on top. Lists of vibrations hold the other atoms still, and so can give a smaller imaginary one. Positions are those of the molecule and the atoms that hold it, with the vacuum along +z."}, "known_errors": ["This method's transition states missed our check against measurements: r²SCAN+rVV10 put 18 of 19, mostly of small molecules on silicon and metals, lower against the gas than experiments do, and was off by 0.38 eV on average (76% of their mean size, or 3.7 decades in a rate at 250 °C), and rev-vdW-DF2 by 0.30 eV (59%). A second check judged r²SCAN+rVV10's mean errors by pass marks that we fixed beforehand. Its measurements are mostly of small molecules, and its desorptions mostly of weakly bound ones, near 200 K. The 55 free-energy barriers to desorption from metals were 22% off, mostly too high, which passes, but is no better than guessing one value for all (rev-vdW-DF2 was 30% off, mostly too low, and misses). Without Au and Ag r²SCAN+rVV10's error is 32%, which would miss. The 31 on bare oxides and graphite were 18% off, which passes (rev-vdW-DF2 was 29% off, and misses). The 20 prefactors of desorption were 1.5 decades off, mostly too high, which only just passes, but is no better than guessing one value for all. The 16 free-energy barriers to a first reaction on metals were 26% off, mostly too low, which misses (rev-vdW-DF2 was 26% off, mostly too low, and misses). The 14 free-energy barriers to a layer's decomposition on metals were 51% off, mostly too high, which misses, and is no better than guessing one value for all (rev-vdW-DF2 was 50% off, and misses). The worst was four times too high, in a perfect layer that left its fragments no free site, and 3 more layers gave no value. The 10 chances that a precursor reacts at a collision were 4.2 decades off, too high in 8, which misses, and is no better than guessing one value for all (rev-vdW-DF2 was 4.0 decades off, too high in 8, and misses). About half of those references are our estimates from the dose that saturates a face, whereas the calculation is for its best site. The 12 chances that H₂ or CH₄ reacts at a collision with a metal were 1.6 decades off, too high in 12, which passes (rev-vdW-DF2 was 1.0 decades off, too high in 10, and passes). The 43 full layers' densities were 27% off, which misses. On metals the outcome was right for 42 of 43 molecules that react on heating, and 18 of 27 that leave whole, which misses. Another 5 of its slowest cases hadn't ended. No rate was checked for a precursor of Mo, Ru or Hf, on a native oxide, or for any precursor on a layer.", "In r²SCAN+rVV10, 39 bound states moved by 0.02 eV on average (1% of the binding), and by 0.2 eV at most. The tops of 34 fastest reactions moved by 0.11 eV (11% of the barrier): four were lower by 0.1 to 0.5 eV, and three were higher, the worst by 0.8 and 1.2 eV. Once a slower reaction's top fell by 0.5 eV, which made it the fastest. Both searches share their potentials and their rules for sites, so they can miss the same path.", "Outside the rates, energies are electronic ones, extrapolated to no smearing, with no zero-point, thermal or entropy terms and no spin–orbit coupling. They hold for this slab and coverage, and the slab's size wasn't varied for this case.", "The face is one ideal slab, without steps, defects or impurities other than any that its description names, and it carries one such molecule in each cell.", "These are calculated steps on ideal slabs, and no forecast of whether or where a film grows, even where the methods agree. A rule that we built on such steps called 22 of 50 published cases of selective deposition rightly (44%), where always saying “no selectivity” gets 25."], "binding": {"value": {"quantity": "adsorption energy, which is negative where it binds. With its sign turned it's the barrier to desorption, if none lies in the way of adsorption", "eV": {"r²SCAN+rVV10": -1.64, "optB88-vdW": -1.46, "rev-vdW-DF2": -1.28, "RPBE": 0.54}, "agreement": "The slab's 3 methods with dispersion agree on the sign, and span 0.36 eV, or 22% of r²SCAN+rVV10's value. RPBE, without dispersion, has the opposite sign to r²SCAN+rVV10."}, "relaxed_poses_above_the_lowest_in_r²SCAN+rVV10_eV": "0.00, 0.00, 0.04, 0.04, 0.04, 0.05. These are the relaxations' own energies, before any search for a lower magnetic state.", "held_by": "1 bond between its S and the face's Cu", "shortest_distances_Å": {"its S to the face's Cu": 2.34}, "states": {"the surface alone": {"bonded_neighbours_Å": {"Cu82": "9 Cu at 2.50 to 2.52", "Cu100": "9 Cu at 2.50 to 2.52"}, "bader_charges_e": {"Cu82": -0.03, "Cu100": -0.03}, "work_function_eV": 4.94, "d_band_centres_from_the_fermi_level_eV": {"Cu82": -2.64, "Cu100": -2.64}, "dipole_e_Å": 0.01}, "the free molecule": {"bonded_neighbours_Å": {"S117": "H135 1.34, C116 1.82", "H131": "C115 1.10"}, "bader_charges_e": {"S117": 0.0, "H131": -0.02}, "homo_lumo_gap_eV": {"r²SCAN+rVV10": 5.35}}, "the bound molecule": {"bonded_neighbours_Å": {"Cu82": "S117 2.34, 9 Cu at 2.55 to 2.59", "Cu100": "9 Cu at 2.48 to 2.56", "S117": "H135 1.35, C116 1.84, Cu82 2.34", "H131": "C115 1.11"}, "bader_charges_e": {"Cu82": 0.09, "Cu100": -0.02, "S117": 0.0, "H131": -0.02, "sum over the atoms from the gas": 0.02}, "work_function_eV": 4.04, "dipole_e_Å": 0.74}}, "vibrations": {"method": "r²SCAN+rVV10, harmonic, with imaginary wavenumbers written as negative", "moving_atoms": "C8H18S", "zero_point_energy_less_the_reactants_eV": -0.04, "wavenumbers_per_cm": [3082, 3082, 3048, 3038, 3024, 3015, 3008, 3002, 2997, 2984, 2964, 2932, 2908, 2902, 2898, 2894, 2862, 2611, 1485, 1481, 1474, 1469, 1460, 1452, 1450, 1448, 1446, 1391, 1382, 1380, 1365, 1334, 1324, 1322, 1311, 1304, 1291, 1271, 1248, 1228, 1214, 1188, 1140, 1087, 1076, 1073, 1066, 1051, 1026, 1009, 1001, 925, 898, 846, 832, 777, 730, 713, 706, 690, 485, 457, 445, 358, 285, 255, 217, 194, 182, 175, 158, 145, 134, 122, 99, 78, 64, 61, 39, 36, 16]}, "positions_Å": "Cu82 -1.46 5.03 12.28; Cu100 -1.45 7.57 12.11; C109 -2.19 15.09 15.58; C110 -2.98 13.79 15.54; C111 -2.09 12.55 15.58; C112 -2.86 11.24 15.59; C113 -1.96 10.02 15.56; C114 -2.72 8.70 15.56; C115 -1.81 7.50 15.34; C116 -2.57 6.19 15.30; S117 -1.49 4.87 14.62; H118 -2.84 15.96 15.49; H119 -1.47 15.13 14.75; H120 -1.62 15.18 16.51; H121 -3.69 13.75 16.37; H122 -3.59 13.75 14.62; H123 -1.43 12.60 16.46; H124 -1.42 12.57 14.71; H125 -3.53 11.22 14.71; H126 -3.52 11.20 16.47; H127 -1.26 10.05 16.40; H128 -1.34 10.06 14.65; H129 -3.29 8.59 16.49; H130 -3.47 8.72 14.75; H131 -1.28 7.65 14.38; H132 -1.03 7.46 16.11; H133 -3.45 6.27 14.65; H134 -2.89 5.87 16.29; H135 -2.35 3.85 14.77"}, "reactions": [{"sort": "scission of its S–H bond", "equation": "OctSH → C₈H₁₇S* + H*, by S–H scission", "reacting_bonds": {"where_the_path's_search_began": "with the molecule's H brought to a Cu atom bonded to nine Cu, and its S to a Cu atom bonded to nine Cu", "bonds_to_break": ["S117–H135"], "pairs_that_the_search_drew_together": ["H135–Cu104", "S117–Cu82"]}, "outcome": "One saddle was found on the path. The product has a lower form, which a learned potential found and DFT relaxed, and the way to it wasn't calculated. The reaction energy is that form's.", "values": [{"quantity": "barrier, from the bound molecule to the highest saddle", "eV": {"r²SCAN+rVV10": 0.49, "optB88-vdW": 0.63, "rev-vdW-DF2": 0.55, "RPBE": 0.66}, "agreement": "The slab's 3 methods with dispersion span 0.14 eV, or 29% of r²SCAN+rVV10's value."}, {"quantity": "energy of the highest saddle, from the reactants apart", "eV": {"r²SCAN+rVV10": -1.15, "optB88-vdW": -0.83, "rev-vdW-DF2": -0.74, "RPBE": 1.19}, "agreement": "The slab's 3 methods with dispersion agree on the sign, and span 0.41 eV, or 36% of r²SCAN+rVV10's value. RPBE, without dispersion, has the opposite sign to r²SCAN+rVV10."}, {"quantity": "reaction energy with all the products on the surface, from the reactants apart", "eV": {"r²SCAN+rVV10": -2.4, "optB88-vdW": -1.88, "rev-vdW-DF2": -1.78, "RPBE": 0.14}, "agreement": "The slab's 3 methods with dispersion agree on the sign, and span 0.62 eV, or 26% of r²SCAN+rVV10's value. RPBE, without dispersion, has the opposite sign to r²SCAN+rVV10."}], "states": [{"state": "the path's start", "is": "a minimum", "energy_eV": -1.64, "lengths_Å": {"S117–H135": 1.35, "H135–Cu104": 3.11, "S117–Cu82": 2.35}, "bonded_neighbours_Å": {"Cu82": "S117 2.35, 9 Cu at 2.55 to 2.59", "Cu104": "9 Cu at 2.48 to 2.55", "S117": "H135 1.35, C116 1.84, Cu82 2.35", "H135": "S117 1.35"}, "bader_charges_e": {"Cu82": 0.09, "Cu104": -0.04, "S117": 0.0, "H135": 0.0, "sum over the atoms from the gas": 0.02}, "work_function_eV": 4.04, "dipole_e_Å": 0.75}, {"state": "the saddle", "is": "a saddle", "energy_eV": -1.15, "lengths_Å": {"S117–H135": 1.71, "H135–Cu104": 2.17, "S117–Cu82": 2.32}, "imaginary_wavenumber_per_cm": 1000, "bonded_neighbours_Å": {"Cu82": "S117 2.32, 9 Cu at 2.53 to 2.61", "Cu104": "9 Cu at 2.45 to 2.61", "S117": "H135 1.71, C116 1.86, Cu82 2.32, Cu84 2.53", "H135": "S117 1.71, Cu84 1.71"}, "bader_charges_e": {"Cu82": 0.11, "Cu104": 0.04, "S117": -0.27, "H135": -0.03, "sum over the atoms from the gas": -0.28}, "work_function_eV": 4.21, "dipole_e_Å": 0.61, "other_bonds_since_the_reactants": "Cu84–S117 and Cu84–H135 formed"}, {"state": "the path's end", "is": "a minimum", "energy_eV": -2.14, "lengths_Å": {"S117–H135": 2.95, "H135–Cu104": 1.71, "S117–Cu82": 2.35}, "bonded_neighbours_Å": {"Cu82": "S117 2.35, 9 Cu at 2.47 to 2.70", "Cu104": "H135 1.71, 9 Cu at 2.49 to 2.61", "S117": "C116 1.87, Cu83 2.30, Cu84 2.34, Cu82 2.35", "H135": "Cu85 1.66, Cu104 1.71, Cu84 1.78"}, "bader_charges_e": {"Cu82": 0.11, "Cu104": 0.09, "S117": -0.46, "H135": -0.29, "sum over the atoms from the gas": -0.72}, "work_function_eV": 4.32, "dipole_e_Å": 0.51, "other_bonds_since_the_reactants": "Cu83–S117, Cu84–S117, Cu84–H135 and Cu85–H135 formed"}, {"state": "the settled product", "bonded_neighbours_Å": {"Cu82": "S117 2.27, 9 Cu at 2.47 to 2.72", "Cu104": "H135 1.74, 9 Cu at 2.50 to 2.55", "S117": "C116 1.86, Cu82 2.27, Cu83 2.27, Cu94 2.28", "H135": "Cu85 1.72, Cu84 1.72, Cu104 1.74"}, "bader_charges_e": {"Cu82": 0.12, "Cu104": 0.1, "S117": -0.48, "H135": -0.3}, "work_function_eV": 4.21, "dipole_e_Å": 0.6}], "vibrations_at_its_top": {"method": "r²SCAN+rVV10, harmonic, with imaginary wavenumbers written as negative", "moving_atoms": "C8H18S", "zero_point_energy_less_the_reactants_eV": -0.19, "wavenumbers_per_cm": [3087, 3082, 3052, 3040, 3027, 3019, 3011, 3003, 3002, 2998, 2973, 2952, 2917, 2902, 2895, 2895, 2877, 1486, 1482, 1477, 1471, 1460, 1452, 1451, 1449, 1442, 1391, 1380, 1378, 1360, 1332, 1327, 1321, 1312, 1304, 1287, 1269, 1242, 1226, 1202, 1186, 1133, 1077, 1074, 1069, 1066, 1050, 1045, 1019, 1003, 988, 921, 898, 842, 778, 728, 712, 706, 652, 494, 466, 440, 361, 292, 250, 230, 194, 183, 170, 158, 144, 128, 111, 88, 84, 73, 61, 48, 38, 16, -1002]}, "positions_Å": {"the saddle": "Cu82 -1.47 5.02 12.26; Cu84 0.74 3.76 12.16; Cu104 0.77 6.36 12.10; C109 -7.25 -2.47 15.59; C110 -5.75 -2.21 15.54; C111 -5.41 -0.73 15.60; C112 -3.91 -0.44 15.62; C113 -3.61 1.05 15.56; C114 -2.12 1.40 15.61; C115 -1.90 2.87 15.26; C116 -0.43 3.26 15.17; S117 -0.23 4.84 14.22; H118 -7.48 -3.53 15.49; H119 -7.76 -1.94 14.78; H120 -7.68 -2.12 16.53; H121 -5.24 -2.74 16.35; H122 -5.33 -2.63 14.61; H123 -5.89 -0.27 16.47; H124 -5.85 -0.23 14.72; H125 -3.43 -0.93 14.77; H126 -3.46 -0.88 16.52; H127 -4.14 1.58 16.37; H128 -4.03 1.45 14.62; H129 -1.70 1.15 16.59; H130 -1.59 0.78 14.87; H131 -2.36 3.04 14.28; H132 -2.42 3.52 15.96; H133 0.16 2.50 14.65; H134 0.01 3.45 16.15; H135 1.29 4.74 13.45", "the settled product": "Cu82 -1.47 5.14 12.18; Cu83 -1.43 2.41 12.19; Cu84 0.75 3.77 12.16; Cu85 2.91 5.03 12.18; Cu94 -3.66 3.78 12.17; Cu104 0.75 6.31 12.17; C109 -6.22 -4.57 15.68; C110 -5.07 -3.58 15.62; C111 -5.54 -2.13 15.62; C112 -4.40 -1.12 15.57; C113 -4.88 0.32 15.58; C114 -3.75 1.34 15.50; C115 -4.24 2.78 15.48; C116 -3.15 3.83 15.42; S117 -2.13 3.78 13.87; H118 -5.87 -5.60 15.64; H119 -6.90 -4.42 14.83; H120 -6.81 -4.44 16.59; H121 -4.39 -3.74 16.46; H122 -4.47 -3.76 14.71; H123 -6.16 -1.95 16.50; H124 -6.20 -1.97 14.75; H125 -3.80 -1.29 14.66; H126 -3.72 -1.29 16.41; H127 -5.48 0.51 16.48; H128 -5.57 0.48 14.73; H129 -3.05 1.19 16.33; H130 -3.17 1.14 14.59; H131 -4.93 2.93 14.64; H132 -4.83 2.97 16.39; H133 -2.43 3.70 16.23; H134 -3.56 4.84 15.45; H135 1.46 5.03 13.10"}}, {"sort": "scission of its C–S bond", "equation": "OctSH → SH* + C₈H₁₇*", "reacting_bonds": {"where_the_path's_search_began": "over one Cu atom", "bonds_to_break": ["C116–S117"], "pairs_that_the_search_drew_together": ["C116–Cu82", "S117–Cu82"]}, "outcome": "One saddle was found on the path.", "values": [{"quantity": "barrier, from the bound molecule to the highest saddle", "eV": {"r²SCAN+rVV10": 0.99, "optB88-vdW": 1.1, "rev-vdW-DF2": 1.1, "RPBE": 1.08}, "agreement": "The slab's 3 methods with dispersion span 0.11 eV, or 11% of r²SCAN+rVV10's value."}, {"quantity": "energy of the highest saddle, from the reactants apart", "eV": {"r²SCAN+rVV10": -0.65, "optB88-vdW": -0.37, "rev-vdW-DF2": -0.19, "RPBE": 1.61}, "agreement": "The slab's 3 methods with dispersion agree on the sign, and span 0.46 eV, or 71% of r²SCAN+rVV10's value. RPBE, without dispersion, has the opposite sign to r²SCAN+rVV10."}, {"quantity": "reaction energy with all the products on the surface, from the reactants apart", "eV": {"r²SCAN+rVV10": -1.76, "optB88-vdW": -1.2, "rev-vdW-DF2": -1.1, "RPBE": 1.01}, "agreement": "The slab's 3 methods with dispersion agree on the sign, and span 0.66 eV, or 37% of r²SCAN+rVV10's value. RPBE, without dispersion, has the opposite sign to r²SCAN+rVV10."}], "states": [{"state": "the saddle", "is": "a saddle", "energy_eV": -0.65, "lengths_Å": {"C116–S117": 2.7, "C116–Cu82": 3.64, "S117–Cu82": 2.28}, "imaginary_wavenumber_per_cm": 125, "bonded_neighbours_Å": {"Cu82": "S117 2.28, 9 Cu at 2.49 to 2.62", "C116": "H134 1.08, H133 1.08, C115 1.47", "S117": "H135 1.37, Cu82 2.28, Cu83 2.31, Cu84 2.62"}, "bader_charges_e": {"Cu82": 0.12, "C116": -0.06, "S117": -0.32, "sum over the atoms from the gas": -0.3}, "moments_muB": {"cell": 0.69, "Cu82": 0.0, "C116": 0.5, "S117": 0.0}, "work_function_eV": 4.26, "dipole_e_Å": 0.56, "other_bonds_since_the_reactants": "Cu83–S117 and Cu84–S117 formed"}, {"state": "the path's end", "is": "a minimum", "energy_eV": -1.76, "lengths_Å": {"C116–S117": 4.53, "C116–Cu82": 3.75, "S117–Cu82": 2.28}, "bonded_neighbours_Å": {"Cu82": "S117 2.28, 9 Cu at 2.49 to 2.60", "C116": "H133 1.10, H134 1.11, C115 1.53, Cu95 2.12, Cu99 2.25", "S117": "H135 1.37, Cu82 2.28, Cu83 2.30, Cu84 2.61"}, "bader_charges_e": {"Cu82": 0.12, "C116": -0.31, "S117": -0.38, "sum over the atoms from the gas": -0.75}, "work_function_eV": 4.32, "dipole_e_Å": 0.51, "other_bonds_since_the_reactants": "Cu83–S117, Cu84–S117, Cu95–C116 and Cu99–C116 formed"}]}], "other_sorts_that_were_searched": [{"sort": "scission of one of its C–H bonds", "equation": "OctSH → C₈H₁₇S* + H*, by C–H scission", "outcome": "The potential ranked it behind those above, so DFT didn't follow it."}], "rates": {"about": "Rates are by transition-state theory, from each named method's energies on r²SCAN+rVV10's structures, with a value for each temperature. The spread is the range of the methods' logarithms. rev-vdW-DF2 and optB88-vdW are close kin, so their agreement shows little. Gases are ideal, with their translation, rigid rotation, symmetry number and spin. Calculated vibrations are r²SCAN+rVV10's harmonic ones, of the whole molecule and of the surface's light atoms that it engages. A small imaginary one counts as real, and any under 50 cm⁻¹ is raised to that. Estimated vibrations come from a rule of ours, which turns a gas's rigid motions into soft vibrations and is fitted to calculated ones, so their prefactors are only typical ones. On 919 calculated states, most of them outside that fit, it misses the free energy's thermal part by 12% on average (about 13-fold in a rate at 280 °C), and by far more with bulky ligands, so it's shifted to match a like calculated state where there is one. Every site is taken to cover 0.2 nm², to match the calculated one, to ignore its neighbours and to trap each molecule that strikes it while it's empty. Desorption follows from that by detailed balance. “At once” marks a constant over kT/h, about 10¹³ s⁻¹, where this theory fails and no spread is given. A reaction's rate is how fast an unreacted site is converted for good, if that were its only reaction. A product can fall back until its by-product leaves, or until a further step uses it up, which is assumed to take a second. Only the time that a site spends unreacted is counted, so a rate can exceed that step's. An H atom that splits off an arriving molecule on a metal is assumed not to return. The rate includes the wait for a molecule, so it can't exceed the collisions, and methods that all reach that limit may still differ on the barrier. Tunnelling, other conformers and a weakly bound molecule's free gliding are left out, so the spread isn't the whole error. These are single steps on an ideal face, and not rates of growth.", "celsius": [150, 250, 350, 450], "gas_pressure_Pa": 10, "log10_collisions_with_a_site_per_second": [4.3, 4.3, 4.2, 4.2], "the_whole_molecule": {"vibrations": "calculated", "entropy_of_adsorption_J_per_mol_K_at_250_C_and_1_bar": -211, "desorption": {"log10_prefactor_per_second_at_250_C": 19.1, "arrhenius_activation_energy_eV_at_250_C": {"r²SCAN+rVV10": 1.61, "rev-vdW-DF2": 1.25, "optB88-vdW": 1.43}, "log10_rate_constant_per_second": {"r²SCAN+rVV10": [-0.1, 3.6, 6.1, 7.8], "rev-vdW-DF2": [4.2, 7.0, 9.0, 10.3], "optB88-vdW": [2.0, 5.3, 7.5, 9.1], "spread": [4.3, 3.4, 2.9, 2.5]}}, "log10_share_of_sites_taken_if_it_did_not_react": {"r²SCAN+rVV10": [0.0, -0.1, -1.8, -3.6], "rev-vdW-DF2": [-0.2, -2.8, -4.7, -6.1], "optB88-vdW": [0.0, -1.1, -3.3, -4.9], "spread": [0.2, 2.7, 2.9, 2.5]}}, "reactions": [{"equation": "OctSH → C₈H₁₇S* + H*, by S–H scission", "note": "By r²SCAN+rVV10 at 450 °C its H could return within a second, so its rate holds only if that H is carried off.", "vibrations": "calculated", "over_its_transition_state_from_the_bound_molecule": {"log10_prefactor_per_second_at_250_C": 13.4, "arrhenius_activation_energy_eV_at_250_C": {"r²SCAN+rVV10": 0.39, "rev-vdW-DF2": 0.44, "optB88-vdW": 0.52}, "log10_rate_constant_per_second": {"r²SCAN+rVV10": [8.8, 9.7, 10.3, 10.8], "rev-vdW-DF2": [8.2, 9.2, 9.9, 10.4], "optB88-vdW": [7.2, 8.4, 9.2, 9.8], "spread": [1.6, 1.3, 1.1, 1.0]}}, "log10_reverse_rate_constant_per_second": {"r²SCAN+rVV10": [-0.3, 2.4, 4.3, 5.7], "rev-vdW-DF2": [2.1, 4.4, 5.9, 7.1], "optB88-vdW": [2.1, 4.4, 5.9, 7.1], "spread": [2.4, 2.0, 1.6, 1.4]}, "log10_chance_that_a_colliding_molecule_reacts_before_it_leaves": {"r²SCAN+rVV10": [0.0, 0.0, 0.0, 0.0], "rev-vdW-DF2": [0.0, 0.0, 0.0, -0.3], "optB88-vdW": [0.0, 0.0, 0.0, -0.1], "spread": [0.0, 0.0, 0.0, 0.3]}, "log10_rate_per_site_per_second_if_it_were_the_only_reaction": {"r²SCAN+rVV10": [4.3, 4.3, 4.2, 4.2], "rev-vdW-DF2": [4.3, 4.3, 4.2, 3.9], "optB88-vdW": [4.3, 4.3, 4.2, 4.1], "spread": [0.0, 0.0, 0.0, 0.3]}}, {"equation": "OctSH → SH* + C₈H₁₇*", "note": "By r²SCAN+rVV10 at 150 °C its product mostly falls back, so its rate rests on the assumed further step, and would be higher if that is quicker, as when its parts move apart on the metal or one of them desorbs.", "vibrations": "calculated and estimated", "over_its_transition_state_from_the_bound_molecule": {"log10_prefactor_per_second_at_250_C": 13.4, "log10_rate_constant_per_second": {"r²SCAN+rVV10": [2.3, 4.4, 5.9, 6.9], "rev-vdW-DF2": [1.0, 3.4, 5.0, 6.2], "optB88-vdW": [1.0, 3.4, 5.0, 6.2], "spread": [1.3, 1.0, 0.9, 0.7]}}, "log10_rate_per_site_per_second_if_it_were_the_only_reaction": {"r²SCAN+rVV10": [1.0, 0.6, -1.3, -3.3], "rev-vdW-DF2": [-2.8, -5.0, -6.7, -7.9], "optB88-vdW": [-3.5, -4.0, -5.8, -7.2], "spread": [4.5, 5.6, 5.4, 4.6]}}]}, "run_times": ["placing of the adsorbate's starts, by geometry alone: 5 s on 4 vCPUs (AMD EPYC).", "relaxations with a learned potential, and not DFT, 2 runs (135 atoms): 1 to 36 s each on one shared H100.", "anneals by molecular dynamics, and relaxations with a learned potential, and not DFT, 3 runs (135 atoms): 42 to 66 s each on one shared H100.", "search for poses with the learned potential PET-MAD-S 1.6.0 and D3 (135 atoms): 2,086 s on 16 vCPUs (AMD EPYC).", "r²SCAN+rVV10 relaxation, with the learned potential PET-MAD choosing the steps, 9 runs (108 to 135 atoms): 86 to 625 s each on 32 vCPUs (AMD EPYC, Intel Xeon).", "r²SCAN+rVV10 single point, with a search for lower electronic states, 10 runs (108 to 135 atoms): 604 to 1,491 s each on 32 vCPUs (AMD EPYC).", "r²SCAN+rVV10 relaxation of a molecule in the DFT code, with the learned potential PET-MAD choosing the steps (27 atoms): 31 s on 8 vCPUs (AMD EPYC).", "r²SCAN+rVV10 single point of a molecule in the DFT code, with a search for lower electronic states (27 atoms): 34 s on 8 vCPUs (AMD EPYC).", "search for the step's paths with the learned potential PET-MAD and D3(BJ), 3 runs (135 atoms): 3,160 to 4,585 s each on 16 vCPUs (AMD EPYC, Intel Xeon).", "r²SCAN+rVV10 search for saddles and their ends in the DFT code, with the learned potential PET-MAD choosing the steps, 2 runs (135 atoms): 3,508 to 3,719 s each on 32 vCPUs (AMD EPYC).", "rev-vdW-DF2 single point, with a search for lower electronic states, 3 runs (108 to 135 atoms): 375 to 794 s each on 32 vCPUs (AMD EPYC, Intel Xeon).", "optB88-vdW single point, with a search for lower electronic states, 3 runs (108 to 135 atoms): 273 to 693 s each on 32 vCPUs (AMD EPYC).", "RPBE single point, with a search for lower electronic states, 3 runs (108 to 135 atoms): 520 to 1,070 s each on 32 vCPUs (Intel Xeon).", "rev-vdW-DF2 single point of a molecule in the DFT code, with a search for lower electronic states (27 atoms): 80 s on 8 vCPUs (Intel Xeon).", "optB88-vdW single point of a molecule in the DFT code, with a search for lower electronic states (27 atoms): 24 s on 8 vCPUs (AMD EPYC).", "RPBE single point of a molecule in the DFT code, with a search for lower electronic states (27 atoms): 51 s on 8 vCPUs (Intel Xeon).", "rev-vdW-DF2 single points on 3 structures in the DFT code, with a search for lower electronic states (135 atoms): 1,729 s on 32 vCPUs (Intel Xeon).", "optB88-vdW single points on 3 structures in the DFT code, with a search for lower electronic states (135 atoms): 1,752 s on 32 vCPUs (Intel Xeon).", "RPBE single points on 3 structures in the DFT code, with a search for lower electronic states (135 atoms): 1,026 s on 32 vCPUs (AMD EPYC).", "r²SCAN+rVV10 search for saddles and their ends in the DFT code, with the learned potential PET-MAD choosing the steps (135 atoms): 47,560 s on 60 vCPUs (Intel Xeon).", "r²SCAN+rVV10 single point, with a search for lower electronic states, 3 runs (135 atoms): 590 to 921 s each on 60 vCPUs (AMD EPYC, Intel Xeon).", "rev-vdW-DF2 single points on 3 structures in the DFT code, with a search for lower electronic states (135 atoms): 1,781 s on 60 vCPUs (Intel Xeon).", "optB88-vdW single points on 3 structures in the DFT code, with a search for lower electronic states (135 atoms): 1,614 s on 60 vCPUs (AMD EPYC).", "RPBE single points on 3 structures in the DFT code, with a search for lower electronic states (135 atoms): 1,018 s on 60 vCPUs (AMD EPYC).", "r²SCAN+rVV10 force constants by finite differences in the DFT code, 6 runs (135 atoms): 3,806 to 7,210 s each on 32 vCPUs (AMD EPYC, Intel Xeon).", "r²SCAN+rVV10 force constants by finite differences in the DFT code (27 atoms): 2,225 s on 8 vCPUs (AMD EPYC)."]}